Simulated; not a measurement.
{"title": "Diffusion of W through NiAl, by Al vacancies", "series": ["Guests in NiAl, on the Al site", "W in intermetallic compounds, on a host atom's site"], "method": "Plane-wave PAW DFT in our DFT code, in a neutral periodic cell of the ideal crystal, of fixed size, at 0 K, with no zero-point energy or spin–orbit coupling. The learned potential PET-OMat-S 1.0 proposed starting structures, and gives none of the values. r²SCAN relaxed them with quicker settings: a 2×2×2 k-mesh, a smearing of 0.2 eV, coarser grids, larger cores for a host's late metals, and plane waves that fade out around 390 eV. r²SCAN's energies are single points at those structures, on a 6×6×6 mesh (interpolated from a coarser one) with that cutoff at 510 eV and a search for lower electronic and magnetic states, and are extrapolated from a smearing of 0.1 eV to none. PBEsol, RPBE and optB86b-vdW gave single points on the coarse mesh, with spin only where r²SCAN has moments and with those structures stretched to each one's own lattice, and take r²SCAN's correction for the mesh.", "search": "The potential found 14 forms and tried 50 paths between them. r²SCAN then made 21 relaxations, screened the saddles that could matter by single points, and made 4 climbing-image elastic bands, from bent starts. No saddle's vibrations were calculated. The search allows one vacancy, within 5.2 Å of the guest, and at most one host atom on a wrong site, so it leaves out clusters of vacancies. This is diffusion through the perfect lattice, while in a real film grain boundaries are often much faster.", "definitions": "The migration barrier is the highest saddle of the lowest path found on which the guest can travel without end, over the defect's lowest form. The pair has to travel as a whole, so the vacancy must also get round the guest, or leave it and come back. A binding energy is positive where the two attract. The activation energies are the highest saddle over the lone guest on its site, with and without the cost of making the vacancy, and hold at low temperature while few guests are paired. But where a vacancy costs less than the binding energy, most guests on these sites are paired in equilibrium, so the one with equilibrium vacancies counts from the pair, and equals the migration barrier. Clusters aren't allowed for. A guest that prefers another sort of site has to pay that difference too. A removed host atom goes to a reservoir at either of two limits. Each is where the host meets that pure element (face-centred cubic Ni; face-centred cubic Al) or, if that comes first, where the other element's vacancies cost nothing. Each method has its own limits, which are named as in r²SCAN. These are outer bounds, which ignore antisites, the host's other compounds and any that the guest would form. A relaxation volume is by how much the defect would swell a free crystal, and directions are on the conventional cell's three axes.", "known_errors": "Against measurements, the main method's activation energies with equilibrium vacancies, taken at a pure element's chemical potential or midway between the two and not at these records' narrower limits, were 51% off on average (2.25 eV, and at worst 101% too high, for Mo in MoSi₂) for 10 cases in TiC, ZrC, NbC, NiAl, MoSi₂, TiSi₂, CoSi₂ and TiN, and 9 were too high. That misses our mark for the values. The other functionals erred alike. The cell's size and the search's limits explain a part. The rest, which wasn't tested, is probably that real samples are off stoichiometry, and diffuse by clusters of defects or along boundaries. So diffusion in a real film may be many decades faster. The barrier wasn't checked apart from the other terms. In tests, a final mesh 1.6 times as dense moved 9 barriers by 0.01 eV on average (0.4% of their size, and 0.03 eV at most), and 21 vacancies' formation energies by 0.03 eV on average (1.4% of their size, and 0.13 eV at most). Cells of twice the size moved 14 barriers by 0.09 eV on average (3.0% of their size, and 0.39 eV at most), and 12 vacancies' formation energies by 0.07 eV on average (2.3% of their size, and 0.29 eV at most). VASP in our DFT code's place moved 7 barriers by 0.01 eV on average (0.3% of their size, and 0.02 eV at most), and 4 vacancies' formation energies by 0.01 eV on average (0.3% of their size, and 0.02 eV at most). The search can miss a lower path or form. Of 53 routes that a test searched again, twice as hard and with other potentials, 4 ended with a saddle or a resting form over 0.1 eV lower, and 2 with one that much higher, by up to 23% of the barrier. Binding energies are less sure in proportion. The denser mesh moved 7 of them by 0.03 eV on average (9% of their size, and 0.06 eV at most), and the larger cells moved 10 by 0.04 eV (10%, and 0.14 eV at most).", "host": {"name": "NiAl", "structure": "CsCl type", "space_group": "Pm-3m (221)", "r²SCAN lattice constants, Å": [2.864, 2.864, 2.864], "r²SCAN bulk modulus, GPa": 176, "supercell": "108 sites, at least 12.15 Å from their images", "formation energy, eV per atom": {"r²SCAN": -0.67, "PBEsol": -0.67, "RPBE": -0.64, "optB86b-vdW": -0.66}, "r²SCAN mean Bader charges, e": {"Ni": -1.94, "Al": 1.94}, "r²SCAN chemical potentials, in eV from the pure elements'": {"Ni-rich": {"Ni": 0.0, "Al": -1.34}, "Al-rich (where Ni vacancies cost nothing)": {"Ni": -1.06, "Al": -0.29}}}, "values": {"migration barrier, eV": {"r²SCAN": 2.67, "PBEsol": 2.68, "RPBE": 2.44, "optB86b-vdW": 2.52}, "vacancy's formation energy, eV": {"against pure Al": {"r²SCAN": 2.3, "PBEsol": 2.22, "RPBE": 2.08, "optB86b-vdW": 2.13}, "Ni-rich": {"r²SCAN": 0.96, "PBEsol": 0.88, "RPBE": 0.81, "optB86b-vdW": 0.82}, "Al-rich (where Ni vacancies cost nothing)": {"r²SCAN": 2.01, "PBEsol": 2.0, "RPBE": 1.86, "optB86b-vdW": 1.88}}, "activation energy with equilibrium vacancies, eV": {"Ni-rich": {"r²SCAN": 3.28, "PBEsol": 3.2, "RPBE": 2.94, "optB86b-vdW": 2.98}, "Al-rich (where Ni vacancies cost nothing)": {"r²SCAN": 4.34, "PBEsol": 4.32, "RPBE": 3.98, "optB86b-vdW": 4.05}}, "the lone vacancy": "It rebuilds itself, which gains 0.47 eV in r²SCAN with the quicker settings. Empty or shared site: Ni. An atom of Ni stands on a site of Al.", "binding energy of the lowest pair, eV": {"r²SCAN": 0.35, "PBEsol": 0.36, "RPBE": 0.31, "optB86b-vdW": 0.35}, "activation energy at a fixed concentration of vacancies, eV": {"r²SCAN": 2.32, "PBEsol": 2.32, "RPBE": 2.13, "optB86b-vdW": 2.17}, "the path's highest hop that moves the guest": {"in which": "the guest moves 2.71 Å", "its top over the lowest pair, eV": {"r²SCAN": 2.67, "PBEsol": 2.68, "RPBE": 2.44, "optB86b-vdW": 2.52}}, "directions": "That barrier is for travel in all three dimensions.", "agreement": "r²SCAN, PBEsol, RPBE and optB86b-vdW put the migration barrier from 2.44 to 2.68 eV, a spread of 9% of r²SCAN's value."}, "rates": {"about": "Each is log₁₀ of a rate in s⁻¹, as ν exp(−E/kT) with that functional's energy. ν is 2.6 THz, the frequency in a sine-shaped well of the limiting hop's r²SCAN height, length and mass. That leaves out the entropy and the number of equivalent hops, which can add two or more decades, and an error of 0.1 eV is 0.75 decades at 400 °C.", "one pair's passages over the highest saddle": {"100 °C": {"r²SCAN": -23.6, "PBEsol": -23.8, "RPBE": -20.5, "optB86b-vdW": -21.6}, "400 °C": {"r²SCAN": -7.6, "PBEsol": -7.7, "RPBE": -5.9, "optB86b-vdW": -6.5}, "800 °C": {"r²SCAN": -0.1, "PBEsol": -0.2, "RPBE": 1.0, "optB86b-vdW": 0.6}}}, "the lowest form, in r²SCAN": {"form": "The guest is on a site of Al, 0.17 Å from its centre. Empty or shared site: Ni (4.6 Å from the guest). An atom of Ni (2.6 Å from the guest) stands on a site of Al.", "guest's nearest atoms' distances, Å": {"Ni": [2.45, 2.47, 2.47, 2.47, 2.52, 2.53, 2.53, 2.53, 2.6], "Al": [2.9, 2.9, 2.91, 2.91, 3.01]}, "guest's Bader charge, e": 0.54, "guest's Bader volume, Å³": 14.5, "guest's moment, μB": 0.0, "relaxation volume, Å³": -2.0, "atoms around the guest (x y z from it, Å)": "Ni -1.52 -1.18 -1.52; Ni 1.51 -1.26 -1.49; Ni -1.49 -1.26 1.51; Ni 1.51 -1.25 1.50; Ni -1.41 1.53 -1.42; Ni 1.42 1.55 -1.40; Ni -1.40 1.55 1.42; Ni 1.42 1.55 1.42; Ni -0.04 -2.60 -0.04; Al 0.02 0.16 -2.89; Al -2.90 0.16 0.02; Al 0.01 0.16 2.91; Al 2.91 0.17 0.00; Al 0.00 3.01 0.00"}, "the highest saddle, in r²SCAN": {"on a hop in which": "the guest moves 2.71 Å", "guest's nearest atoms' distances, Å": {"Ni": [2.37, 2.37, 2.37, 2.37]}, "guest's Bader charge, e": 0.74, "guest's Bader volume, Å³": 17.2, "guest's moment, μB": 0.0, "relaxation volume, Å³": -0.6, "atoms around the guest (x y z from it, Å)": "Ni -1.68 0.00 -1.67; Ni 1.68 0.00 -1.67; Ni -1.67 0.00 1.68; Ni 1.67 0.00 1.68; Al 0.00 1.38 -2.84; Al 0.00 -1.38 -2.84; Al 2.85 1.38 0.01; Al 2.85 -1.38 0.01; Al 0.00 1.38 2.86; Al 0.00 -1.38 2.86; Al -2.86 -1.38 0.01; Al -2.86 1.38 0.01; Ni 1.37 -2.74 -1.36; Ni 1.37 2.74 -1.36; Ni -1.37 2.74 -1.36; Ni -1.37 -2.74 -1.36; Ni 1.37 -2.74 1.38; Ni 1.37 2.74 1.38; Ni -1.37 -2.74 1.38; Ni -1.37 2.74 1.38"}, "path": {"about": "Energies here are r²SCAN's with the quicker settings, over form A, which is the lowest with the final ones. These hops can be repeated without end, and each round advances the guest by 2.03 Å along [0 1 -1] on average.", "forms": {"A": {"energy, eV": 0.0, "form": "The guest is on a site of Al, 0.17 Å from its centre. Empty or shared site: Ni (4.6 Å from the guest). An atom of Ni (2.6 Å from the guest) stands on a site of Al."}, "B": {"energy, eV": 0.74, "form": "The guest is on a site of Al, 0.08 Å from its centre. Empty site: Al (2.8 Å from the guest)."}, "C": {"energy, eV": 0.71, "form": "The guest is on a site of Al, 0.03 Å from its centre. Empty site: Al (4.0 Å from the guest)."}}, "hops": [{"from": "A", "to": "B", "in which": "an atom of Ni moves 2.46 Å", "top, eV": 1.26}, {"from": "B", "to": "C", "in which": "an atom of Al moves 2.82 Å", "top, eV": 2.13}, {"from": "C", "to": "B", "in which": "an atom of Al moves 2.82 Å", "top, eV": 2.13}, {"from": "B", "to": "B", "in which": "the guest moves 2.71 Å", "top, eV": 2.62}, {"from": "B", "to": "A", "in which": "an atom of Ni moves 2.46 Å", "top, eV": 1.26}]}, "run_times": ["r²SCAN relaxation of the perfect supercell, in our DFT code (108 atoms): 32 s on 16 vCPUs (AMD EPYC).", "r²SCAN single points at the full cutoff, on the fine mesh with a search for lower electronic states, and on the coarse mesh, in our DFT code, 5 runs (107 to 108 atoms): 1,017 to 1,596 s each on 16 vCPUs (AMD EPYC).", "single points in PBEsol, RPBE, optB86b-vdW, in our DFT code, 4 runs (107 to 108 atoms): 93 to 402 s each on 8 vCPUs (AMD EPYC).", "relaxations of a reference crystal or molecule in each functional, in our DFT code, 8 runs (1 to 4 atoms): 4 to 18 s each on 8 vCPUs (AMD EPYC).", "a search for forms and paths with the learned potential PET-OMat-S 1.0, which only proposes structures (107 atoms): 455 s on 8 vCPUs (AMD EPYC).", "a stretch of the search for the lowest path, which is many r²SCAN relaxations and elastic bands, in our DFT code (107 atoms): 1,440 s on 16 vCPUs (AMD EPYC).", "r²SCAN single points at the full cutoff, on the fine mesh with a search for lower electronic states, and on the coarse mesh, in our DFT code (107 atoms): 1,093 s on 32 vCPUs (AMD EPYC).", "a search for single sites' forms with the learned potential PET-OMat-S 1.0, which only proposes structures, 2 runs (107 to 108 atoms): 70 to 195 s each on 4 vCPUs (AMD EPYC).", "r²SCAN relaxations of one site, in our DFT code, 2 runs (107 to 108 atoms): 54 to 116 s each on 8 vCPUs (AMD EPYC)."]}